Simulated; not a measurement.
{"formula": "SrCaGe4", "space_group": "F-43m", "property": "electric field gradients and quadrupole couplings", "method": {"name": "r²SCAN", "program": "dft", "known_error": "In our tests on 74 crystals, 83 quadrupole couplings of various elements lay typically 10% from the measured ones, and within 25% four times in five, though small ones can be far off."}, "notes": ["The gradients are for atoms at rest. Vzz is the tensor's principal value of largest size. A coupling is the size of eQVzz/h, for the isotope's tabulated quadrupole moment Q (Stone, IAEA, INDC(NDS)-0833, 2021)."], "caution": "The crystal's structure or ground state is in some doubt; see the notes after the results.", "values": {"sites": {"Sr": {"Vzz_1e21_V_per_m2": 0.0}, "Ca": {"Vzz_1e21_V_per_m2": 0.0}, "Ge": {"Vzz_1e21_V_per_m2": 5.63, "asymmetry": 0.0, "Vzz_axis": "along ⟨111⟩", "isotope": "73Ge", "quadrupole_coupling_size_MHz": 26.7, "highest_NQR_line_MHz": 4.45}}}, "structure": {"cell": {"a": 8.231}, "sites": [["Sr", "4a", 0, 0, 0], ["Ca", "4c", 0.25, 0.25, 0.25], ["Ge", "16e", 0.6142, 0.6142, 0.6142]], "relaxed_in": "r²SCAN", "starting_structure": "a calculated one from the Alexandria database"}, "ground_state": {"method": "r²SCAN", "program": "dft", "energy_above_hull_meV_per_atom": 197, "magnetic_order": "none"}, "notes_on_the_results": {"notes": ["Among the atoms of Ge, Vzz lies along 4 different directions.", "By Löwdin's projections, Ge's p orbital along the axis of Vzz holds 0.77 electrons, and the two across it 0.96 each on average. These counts move charge from anions to cations, so they compare only between sites with like neighbours, and to about 0.03 electron. In our tests an imbalance of under 0.2 electron followed the gradient poorly.", "The remaining notes are on the crystal's structure and ground state.", "In r²SCAN, a gap as narrow as this crystal's is often half the real one, or less."]}, "run_times": {"this_property": ["r²SCAN single point with electric field gradients (6 atoms, 7×7×7 k-mesh): 7 s on 4 vCPUs (Intel Xeon).", "r²SCAN single point (6 atoms, 7×7×7 k-mesh): 7 s on 4 vCPUs (Intel Xeon).", "Together these used 56 vCPU-seconds."]}}